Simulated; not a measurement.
{"formula": "AgBeCl4", "space_group": "I-4", "property": "refractive index and optical absorption", "method": {"name": "r²SCAN+rVV10 by independent particles, moved to HSE06's gap, without excitons, local fields, phonons or spin–orbit coupling", "program": "dft", "known_error": "We have no test on magnets, and in our tests on 54 other crystals with direct gaps over 1.2 eV, it missed the refractive index measured below the gap by 3% on average."}, "notes": ["The onsets share the error of HSE06's gap. We have no test on such magnets, and in our tests on 44 magnetic insulators of 3d metals HSE06 missed the measured gap by 0.7 eV on average.", "The remaining notes are on the crystal's structure and ground state.", "Without a U, the gap in r²SCAN+rVV10 of a compound with moments on an open d shell can be several times too narrow.", "r²SCAN+rVV10 can choose the wrong magnetic order, or give one to a crystal that really has none."], "caution": "Some of these results are doubtful; see the notes after them.", "structure": {"cell": {"a": 6.598, "c": 6.363}, "sites": [["Ag", "2a", 0, 0, 0], ["Be", "2c", 0, 0.5, 0.25], ["Cl", "8g", 0.1757, 0.3228, 0.0646]], "relaxed_in": "r²SCAN+rVV10", "starting_structure": "a calculated one from the Alexandria database"}, "values": {"refractive_index_at_long_wavelengths": 2.15, "electronic_permittivity": 4.61, "refractive_index_at_589_nm": 2.49, "refractive_index_at_589_nm_by_polarisation": {"across c": 2.71, "along c": 1.98}, "birefringence_at_long_wavelengths": 0.458, "birefringence_at_589_nm": 0.852, "abbe_number": null, "onset_of_direct_absorption_at_1_per_μm_eV": 1.58, "onset_above_band_gap_eV": 0.24, "onset_of_direct_absorption_at_10_per_μm_eV": 1.58, "direct_absorption_at_589_nm_per_μm": 12, "efficiency_of_an_ideal_solar_cell_0.5_μm_thick_by_direct_absorption_percent": 20.3}, "ground_state": {"method": "r²SCAN+rVV10", "program": "dft", "energy_above_hull_meV_per_atom": 60, "magnetic_order": "antiferromagnetic"}, "notes_on_the_results": {"notes": ["Every transition is moved up by 0.93 eV, which makes the least direct gap 1.58 eV, as in HSE06. The band gap in HSE06 is 1.34 eV, and without phonons nothing is absorbed between the two.", "The transition across r²SCAN+rVV10's least direct gap is forbidden or nearly so: its Kane energy 2|p|²/m is under 0.01 eV. No transition at that point up to 3.0 eV higher has a mean Kane energy of 1 eV. But absorption is strong just above that gap, so the transition across the least direct gap doesn't describe the edge.", "Up to 9 eV, the mean ε₂, smoothed by 0.1 eV, has peaks of 2.9 at 2.2 eV, 5.4 at 3.1 eV and 1.1 at 4.9 eV.", "Light of 589 nm lies above the direct gap, so the index there is the real part of a complex one, which we haven't tested and which can change fast with the wavelength. The mean index rises by 0.0190 from 656 to 486 nm, for an Abbe number of 78.0, which doesn't count, since the crystal absorbs at or near those wavelengths.", "Sunlight (AM1.5G) offers 35.0 mA/cm² above the band gap of 1.34 eV, of which a film 500 nm thick on a mirror, with no reflection at its front, absorbs 21.4 by direct transitions. With only the radiative loss of a perfect absorber with that gap, a film's efficiency would be 20.3%. That is as uncertain as the absorption near the edge.", "The shift exceeds the gap that it corrects, so the strength of the absorption near the edge is uncertain. Where that absorption is strong, the index is uncertain too, even at long wavelengths. In a magnet one shift for all transitions is crude, and those within an ion's own shell, which colour many such crystals, are missing.", "The order of its spins splits polarisations that the given structure makes alike, so the spread of the onsets is unsure, and the birefringence may owe something to that order."]}, "run_times": {"this_property": ["HSE06 single point with band energies (12 atoms, 30 k-points, bands at 5 k-points, spin-polarised): 58 s on 16 vCPUs (Intel Xeon).", "r²SCAN+rVV10 single point with independent-particle optics (12 atoms, 128 k-points, 32-point k-mesh for the optics, 101 bands, k·p interpolation between the k-points, spin-polarised): 52 s on 16 vCPUs (Intel Xeon).", "r²SCAN+rVV10 single point with independent-particle optics (12 atoms, 128 k-points, 1 k-point for the optics, 18 empty bands, spin-polarised): 32 s on 16 vCPUs (Intel Xeon).", "Together these used 38 vCPU-minutes."]}}